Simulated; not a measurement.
{"formula": "YRuZn2", "space_group": "P2_1/m", "property": "orbital make-up of the electronic states", "method": {"name": "r²SCAN, with Löwdin's projections of the states", "program": "our DFT code", "known_error": "In our tests on 61 crystals, our DFT code and VASP agreed within 0.05 eV on a centre and 1 point on a share nine times in ten, but another choice of orbitals often changes a share by 10 to 60% of itself, and typically moves a centre by 0.1 eV, or by 0.3 for an early metal's d and 0.7 for a metal's p."}, "notes": ["Our DFT code projects the states on free atoms' orbitals, made orthogonal by Löwdin's method, and our own script averages over energy, so counts and shares are approximate.", "A shell's centre is the mean energy of the middle 80% of its filled states, over all its element's atoms, and its marks are the means around their 10% and 90% points. Its count includes its share of the bonds, so a formally empty shell has one too.", "In our tests against measurement (in arXiv:1505.05245 and arXiv:2007.11150), r²SCAN put the d states of Zn and Cd 1.6 to 3.2 eV too high.", "Energies are from the Fermi level, and states are counted down to −12 eV, or −17 for Y 4d and Zn 3d. A shell may have gaps between its marks, so its centre is a mean and needn't be a level. Weight in a distant band can pull a mark far out, and the centre too.", "Densities of states are of both spins, and are converged to about 5%, except beside narrow peaks and in dips. Those at the Fermi level are averaged over about 0.1 eV, so beside a steep edge they take in its tail.", "The rest of the states lies in shells that aren't named, such as most elements' outer s, or in no orbital, as between the atoms. Most metals' empty p shells aren't projected on, so their neighbours' counts and shares take in part of that weight.", "The d shell of Y is wide enough to take in part of the neighbours' states, so its weight in the filled states and at the Fermi level can be too high."], "values": {"filled_shells": {"Y 4d": {"electrons_per_atom": 2.4, "centre_eV": -2.29, "lower_mark_eV": -5.5, "upper_mark_eV": -0.4}, "Ru 4d": {"electrons_per_atom": 7.9, "centre_eV": -1.78, "lower_mark_eV": -3.7, "upper_mark_eV": -0.6}, "Zn 3d": {"electrons_per_atom": 9.9, "centre_eV": -7.19, "lower_mark_eV": -7.5, "upper_mark_eV": -6.8}}, "states_at_the_fermi_level_per_eV_per_atom": 0.55, "mean_states_per_eV_per_atom_in_ranges_from_the_fermi_level": {"−1.5 to 0 eV": 0.81, "−0.3 to 0 eV": 0.67, "0 to 0.3 eV": 0.43, "0 to 1.5 eV": 0.49}, "shares_at_the_fermi_level_percent": {"Ru 4d": 40, "Y 4d": 27, "Zn 3d": 1, "the rest": 32}, "states_at_the_fermi_level_per_eV_per_atom_of_its_element": {"Y 4d": 0.6, "Ru 4d": 0.89, "Zn 3d": 0.015}}, "structure": {"cell": {"a": 4.441, "b": 6.519, "c": 5.149, "beta": 109.16}, "sites": [["Y", "2e", 0.057, 0.25, 0.1556], ["Ru", "2e", 0.8607, 0.25, 0.6005], ["Zn", "4f", 0.4041, 0.0563, 0.7236]], "relaxed_in": "r²SCAN", "starting_structure": "a calculated one from the Alexandria database"}, "ground_state": {"method": "r²SCAN", "program": "our DFT code", "energy_above_hull_meV_per_atom": 63, "magnetic_order": "none"}, "notes_on_the_results": {"notes": ["Within 1.5 eV of the Fermi level the density of states, per eV and atom and averaged over about 0.1 eV, is highest (1.19) at −1.45 eV. It stays above half of that from −2.78 to −0.03 eV, which reaches beyond those 1.5 eV. Within 1.5 eV of the Fermi level it is lowest (0.37) at +0.25 eV."]}, "run_times": {"this_property": ["Our DFT code, r²SCAN single point with density of states (8 atoms, 378 k-points, 2,240-point k-mesh for the density of states): 27 s on 16 vCPUs (AMD EPYC)."]}}